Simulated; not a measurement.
{"formula": "SrMnTi(PO4)3", "space_group": "Cc", "property": "infrared spectrum", "method": {"name": "r²SCAN+U (U = 1.7 eV on Mn and 1.4 eV on Ti), from the harmonic vibrations at Γ and the Born charges, with those charges from Berry phases, and with the electronic permittivity in HSE06", "program": "dft", "known_error": "In our tests of r²SCAN on 200 measured infrared and Raman lines of 41 crystals, half of the frequencies were within 1.6% and nine in ten within 7%, soft ones worst, but no intensity was compared with a measurement; none of those tests was on a magnet."}, "notes": ["In our tests HSE06's electronic permittivity was 5% below the measured one in MnO, and 7 to 25% below PBEsol+U's in four oxides.", "By symmetry, the optical modes are 52A′ + 53A″, seen in both Raman and infrared spectra.", "Only a few kinds of bond are examined in naming a mode's motion, so it may also stretch others.", "The lines are at their harmonic, transverse frequencies. Stability away from Γ wasn't calculated. Intensities are areas, averaged over directions and for a mole of the formula as it's written. A relative one has the largest as 100. Brackets give the direction of the field that is absorbed. Only the main shares of the kinetic energy are given.", "The remaining notes are on the crystal's structure and ground state.", "In our tests on oxides, the gap in r²SCAN with a U missed measured ones by 0.5 eV on average, and was about as often too wide as too narrow.", "r²SCAN+U can choose the wrong magnetic order, or give one to a crystal that really has none.", "With a U, an order of the d orbitals can distort a crystal far more than it really does."], "caution": "Some of these results are doubtful; see the notes after them.", "values": {"infrared_active_lines": 105, "strongest_line_cm-1": 944, "its_intensity_km_per_mol": 1982, "total_intensity_km_per_mol": 22085, "highest_polar_longitudinal_frequency_cm-1": 1245, "lines": [{"frequency_cm-1": 10, "symmetry": "A″ (∥ b)", "relative_intensity": 0, "raman_active": true, "kinetic_energy": "O 97%", "motion": "turns PO₄ groups"}, {"frequency_cm-1": 56, "symmetry": "A″ (∥ b)", "relative_intensity": 0, "raman_active": true, "kinetic_energy": "Sr 61%, O 32%"}, {"frequency_cm-1": 58, "symmetry": "A′ (⊥ b)", "relative_intensity": 0, "raman_active": true, "kinetic_energy": "Sr 72%, O 21%"}, {"frequency_cm-1": 74, "symmetry": "A′ (⊥ b)", "relative_intensity": 1, "raman_active": true, "kinetic_energy": "Sr 62%, O 28%"}, {"frequency_cm-1": 79, "symmetry": "A″ (∥ b)", "relative_intensity": 1, "raman_active": true, "kinetic_energy": "O 73%, Sr 18%", "motion": "turns PO₄ groups"}, {"frequency_cm-1": 83, "symmetry": "A″ (∥ b)", "relative_intensity": 3, "raman_active": true, "kinetic_energy": "Sr 83%"}, {"frequency_cm-1": 85, "symmetry": "A′ (⊥ b)", "relative_intensity": 1, "raman_active": true, "kinetic_energy": "O 73%, Sr 18%", "motion": "turns PO₄ groups"}, {"frequency_cm-1": 105, "symmetry": "A″ (∥ b)", "relative_intensity": 0, "raman_active": true, "kinetic_energy": "O 79%"}, {"frequency_cm-1": 112, "symmetry": "A′ (⊥ b)", "relative_intensity": 0, "raman_active": true, "kinetic_energy": "O 70%"}, {"frequency_cm-1": 120, "symmetry": "A′ (⊥ b)", "relative_intensity": 0, "raman_active": true, "kinetic_energy": "O 84%", "motion": "turns PO₄ groups"}, {"frequency_cm-1": 125, "symmetry": "A″ (∥ b)", "relative_intensity": 0, "raman_active": true, "kinetic_energy": "Sr 48%, O 40%"}, {"frequency_cm-1": 135, "symmetry": "A″ (∥ b)", "relative_intensity": 0, "raman_active": true, "kinetic_energy": "O 59%, Mn 16%"}, {"frequency_cm-1": 138, "symmetry": "A′ (⊥ b)", "relative_intensity": 0, "raman_active": true, "kinetic_energy": "O 83%", "motion": "turns PO₄ groups"}, {"frequency_cm-1": 158, "symmetry": "A′ (⊥ b)", "relative_intensity": 2, "raman_active": true, "kinetic_energy": "O 65%"}, {"frequency_cm-1": 160, "symmetry": "A′ (⊥ b)", "relative_intensity": 2, "raman_active": true, "kinetic_energy": "O 56%, Sr 21%, P 17%"}, {"frequency_cm-1": 162, "symmetry": "A″ (∥ b)", "relative_intensity": 1, "raman_active": true, "kinetic_energy": "O 52%, P 20%, Ti 19%"}, {"frequency_cm-1": 165, "symmetry": "A″ (∥ b)", "relative_intensity": 0, "raman_active": true, "kinetic_energy": "O 77%", "motion": "turns PO₄ groups"}, {"frequency_cm-1": 169, "symmetry": "A′ (⊥ b)", "relative_intensity": 0, "raman_active": true, "kinetic_energy": "O 63%"}, {"frequency_cm-1": 176, "symmetry": "A′ (⊥ b)", "relative_intensity": 1, "raman_active": true, "kinetic_energy": "O 74%", "motion": "turns PO₄ groups"}, {"frequency_cm-1": 178, "symmetry": "A″ (∥ b)", "relative_intensity": 0, "raman_active": true, "kinetic_energy": "O 70%, P 15%"}, {"frequency_cm-1": 184, "symmetry": "A″ (∥ b)", "relative_intensity": 0, "raman_active": true, "kinetic_energy": "O 66%, Sr 16%"}, {"frequency_cm-1": 185, "symmetry": "A′ (⊥ b)", "relative_intensity": 0, "raman_active": true, "kinetic_energy": "O 64%"}, {"frequency_cm-1": 192, "symmetry": "A′ (⊥ b)", "relative_intensity": 0, "raman_active": true, "kinetic_energy": "O 48%, P 20%, Mn 17%"}, {"frequency_cm-1": 195, "symmetry": "A″ (∥ b)", "relative_intensity": 0, "raman_active": true, "kinetic_energy": "O 53%, P 23%, Mn 18%", "motion": "shifts PO₄ groups"}, {"frequency_cm-1": 196, "symmetry": "A′ (⊥ b)", "relative_intensity": 5, "raman_active": true, "kinetic_energy": "O 53%, Sr 31%"}, {"frequency_cm-1": 197, "symmetry": "A″ (∥ b)", "relative_intensity": 0, "raman_active": true, "kinetic_energy": "O 60%, P 19%, Mn 16%"}, {"frequency_cm-1": 205, "symmetry": "A′ (⊥ b)", "relative_intensity": 5, "raman_active": true, "kinetic_energy": "O 62%, P 20%"}, {"frequency_cm-1": 208, "symmetry": "A″ (∥ b)", "relative_intensity": 0, "raman_active": true, "kinetic_energy": "O 75%"}, {"frequency_cm-1": 222, "symmetry": "A′ (⊥ b)", "relative_intensity": 4, "raman_active": true, "kinetic_energy": "O 72%"}, {"frequency_cm-1": 222, "symmetry": "A″ (∥ b)", "relative_intensity": 0, "raman_active": true, "kinetic_energy": "O 73%"}, {"frequency_cm-1": 238, "symmetry": "A′ (⊥ b)", "relative_intensity": 5, "raman_active": true, "kinetic_energy": "O 63%, Mn 17%, P 15%"}, {"frequency_cm-1": 239, "symmetry": "A″ (∥ b)", "relative_intensity": 9, "raman_active": true, "kinetic_energy": "O 75%"}, {"frequency_cm-1": 247, "symmetry": "A″ (∥ b)", "relative_intensity": 0, "raman_active": true, "kinetic_energy": "O 61%, Mn 21%"}, {"frequency_cm-1": 251, "symmetry": "A′ (⊥ b)", "relative_intensity": 10, "raman_active": true, "kinetic_energy": "O 79%"}, {"frequency_cm-1": 260, "symmetry": "A″ (∥ b)", "relative_intensity": 19, "raman_active": true, "kinetic_energy": "O 74%, Ti 16%"}, {"frequency_cm-1": 264, "symmetry": "A′ (⊥ b)", "relative_intensity": 2, "raman_active": true, "kinetic_energy": "O 83%", "motion": "turns PO₄ groups"}, {"frequency_cm-1": 269, "symmetry": "A′ (⊥ b)", "relative_intensity": 3, "raman_active": true, "kinetic_energy": "O 79%", "motion": "turns PO₄ groups"}, {"frequency_cm-1": 270, "symmetry": "A″ (∥ b)", "relative_intensity": 2, "raman_active": true, "kinetic_energy": "O 80%"}, {"frequency_cm-1": 276, "symmetry": "A″ (∥ b)", "relative_intensity": 5, "raman_active": true, "kinetic_energy": "O 69%, P 16%", "motion": "shifts PO₄ groups"}, {"frequency_cm-1": 292, "symmetry": "A′ (⊥ b)", "relative_intensity": 4, "raman_active": true, "kinetic_energy": "O 63%, Mn 20%"}, {"frequency_cm-1": 296, "symmetry": "A″ (∥ b)", "relative_intensity": 15, "raman_active": true, "kinetic_energy": "O 72%, Ti 17%"}, {"frequency_cm-1": 296, "symmetry": "A′ (⊥ b)", "relative_intensity": 67, "raman_active": true, "kinetic_energy": "O 58%, Ti 33%", "motion": "stretches Ti–O"}, {"frequency_cm-1": 310, "symmetry": "A″ (∥ b)", "relative_intensity": 8, "raman_active": true, "kinetic_energy": "O 48%, Mn 31%, Ti 16%"}, {"frequency_cm-1": 314, "symmetry": "A′ (⊥ b)", "relative_intensity": 10, "raman_active": true, "kinetic_energy": "O 56%, Ti 35%"}, {"frequency_cm-1": 340, "symmetry": "A′ (⊥ b)", "relative_intensity": 49, "raman_active": true, "kinetic_energy": "O 52%, Ti 43%"}, {"frequency_cm-1": 341, "symmetry": "A″ (∥ b)", "relative_intensity": 2, "raman_active": true, "kinetic_energy": "O 46%, Ti 32%"}, {"frequency_cm-1": 346, "symmetry": "A″ (∥ b)", "relative_intensity": 15, "raman_active": true, "kinetic_energy": "O 67%"}, {"frequency_cm-1": 349, "symmetry": "A″ (∥ b)", "relative_intensity": 16, "raman_active": true, "kinetic_energy": "O 58%, Ti 37%"}, {"frequency_cm-1": 353, "symmetry": "A′ (⊥ b)", "relative_intensity": 3, "raman_active": true, "kinetic_energy": "O 65%, Mn 27%"}, {"frequency_cm-1": 361, "symmetry": "A″ (∥ b)", "relative_intensity": 2, "raman_active": true, "kinetic_energy": "O 83%", "motion": "bends PO₄ groups"}, {"frequency_cm-1": 368, "symmetry": "A′ (⊥ b)", "relative_intensity": 54, "raman_active": true, "kinetic_energy": "O 63%, Mn 32%"}, {"frequency_cm-1": 372, "symmetry": "A′ (⊥ b)", "relative_intensity": 11, "raman_active": true, "kinetic_energy": "O 89%", "motion": "bends PO₄ groups"}, {"frequency_cm-1": 375, "symmetry": "A″ (∥ b)", "relative_intensity": 6, "raman_active": true, "kinetic_energy": "O 71%, Mn 19%"}, {"frequency_cm-1": 408, "symmetry": "A′ (⊥ b)", "relative_intensity": 3, "raman_active": true, "kinetic_energy": "O 82%", "motion": "bends PO₄ groups"}, {"frequency_cm-1": 412, "symmetry": "A″ (∥ b)", "relative_intensity": 2, "raman_active": true, "kinetic_energy": "O 79%", "motion": "bends PO₄ groups"}, {"frequency_cm-1": 418, "symmetry": "A′ (⊥ b)", "relative_intensity": 0, "raman_active": true, "kinetic_energy": "O 91%", "motion": "bends PO₄ groups"}, {"frequency_cm-1": 421, "symmetry": "A″ (∥ b)", "relative_intensity": 1, "raman_active": true, "kinetic_energy": "O 84%", "motion": "bends PO₄ groups"}, {"frequency_cm-1": 427, "symmetry": "A′ (⊥ b)", "relative_intensity": 2, "raman_active": true, "kinetic_energy": "O 95%", "motion": "bends PO₄ groups"}, {"frequency_cm-1": 439, "symmetry": "A″ (∥ b)", "relative_intensity": 8, "raman_active": true, "kinetic_energy": "O 90%", "motion": "bends PO₄ groups"}, {"frequency_cm-1": 452, "symmetry": "A″ (∥ b)", "relative_intensity": 0, "raman_active": true, "kinetic_energy": "O 93%", "motion": "bends PO₄ groups"}, {"frequency_cm-1": 453, "symmetry": "A′ (⊥ b)", "relative_intensity": 0, "raman_active": true, "kinetic_energy": "O 93%", "motion": "bends PO₄ groups"}, {"frequency_cm-1": 467, "symmetry": "A″ (∥ b)", "relative_intensity": 0, "raman_active": true, "kinetic_energy": "O 79%", "motion": "bends PO₄ groups"}, {"frequency_cm-1": 467, "symmetry": "A′ (⊥ b)", "relative_intensity": 1, "raman_active": true, "kinetic_energy": "O 92%", "motion": "bends PO₄ groups"}, {"frequency_cm-1": 519, "symmetry": "A′ (⊥ b)", "relative_intensity": 0, "raman_active": true, "kinetic_energy": "O 67%, P 32%", "motion": "bends PO₄ groups"}, {"frequency_cm-1": 523, "symmetry": "A″ (∥ b)", "relative_intensity": 0, "raman_active": true, "kinetic_energy": "O 70%, P 29%", "motion": "bends PO₄ groups"}, {"frequency_cm-1": 532, "symmetry": "A′ (⊥ b)", "relative_intensity": 0, "raman_active": true, "kinetic_energy": "O 60%, P 39%", "motion": "bends PO₄ groups"}, {"frequency_cm-1": 533, "symmetry": "A″ (∥ b)", "relative_intensity": 0, "raman_active": true, "kinetic_energy": "O 61%, P 36%", "motion": "bends PO₄ groups"}, {"frequency_cm-1": 540, "symmetry": "A″ (∥ b)", "relative_intensity": 0, "raman_active": true, "kinetic_energy": "O 62%, P 34%", "motion": "bends PO₄ groups"}, {"frequency_cm-1": 542, "symmetry": "A′ (⊥ b)", "relative_intensity": 0, "raman_active": true, "kinetic_energy": "O 59%, P 35%", "motion": "bends PO₄ groups"}, {"frequency_cm-1": 548, "symmetry": "A′ (⊥ b)", "relative_intensity": 2, "raman_active": true, "kinetic_energy": "O 59%, P 34%", "motion": "bends PO₄ groups"}, {"frequency_cm-1": 550, "symmetry": "A″ (∥ b)", "relative_intensity": 0, "raman_active": true, "kinetic_energy": "O 59%, P 39%", "motion": "bends PO₄ groups"}, {"frequency_cm-1": 554, "symmetry": "A″ (∥ b)", "relative_intensity": 0, "raman_active": true, "kinetic_energy": "O 63%, P 31%", "motion": "bends PO₄ groups"}, {"frequency_cm-1": 567, "symmetry": "A″ (∥ b)", "relative_intensity": 0, "raman_active": true, "kinetic_energy": "O 63%, P 29%", "motion": "bends PO₄ groups"}, {"frequency_cm-1": 573, "symmetry": "A′ (⊥ b)", "relative_intensity": 5, "raman_active": true, "kinetic_energy": "O 60%, P 28%", "motion": "bends PO₄ groups"}, {"frequency_cm-1": 577, "symmetry": "A′ (⊥ b)", "relative_intensity": 2, "raman_active": true, "kinetic_energy": "O 59%, P 28%", "motion": "bends PO₄ groups"}, {"frequency_cm-1": 627, "symmetry": "A′ (⊥ b)", "relative_intensity": 12, "raman_active": true, "kinetic_energy": "O 59%, P 38%", "motion": "bends PO₄ groups"}, {"frequency_cm-1": 639, "symmetry": "A′ (⊥ b)", "relative_intensity": 0, "raman_active": true, "kinetic_energy": "O 61%, P 32%", "motion": "bends PO₄ groups"}, {"frequency_cm-1": 640, "symmetry": "A″ (∥ b)", "relative_intensity": 0, "raman_active": true, "kinetic_energy": "O 58%, P 35%", "motion": "bends PO₄ groups"}, {"frequency_cm-1": 658, "symmetry": "A″ (∥ b)", "relative_intensity": 4, "raman_active": true, "kinetic_energy": "O 62%, P 29%", "motion": "bends PO₄ groups"}, {"frequency_cm-1": 672, "symmetry": "A′ (⊥ b)", "relative_intensity": 2, "raman_active": true, "kinetic_energy": "O 58%, P 31%", "motion": "bends PO₄ groups"}, {"frequency_cm-1": 685, "symmetry": "A″ (∥ b)", "relative_intensity": 0, "raman_active": true, "kinetic_energy": "O 62%, P 26%", "motion": "bends PO₄ groups"}, {"frequency_cm-1": 915, "symmetry": "A′ (⊥ b)", "relative_intensity": 42, "raman_active": true, "kinetic_energy": "O 63%, P 36%", "motion": "stretches P–O antisymmetrically"}, {"frequency_cm-1": 927, "symmetry": "A″ (∥ b)", "relative_intensity": 96, "raman_active": true, "kinetic_energy": "O 59%, P 39%", "motion": "stretches P–O antisymmetrically"}, {"frequency_cm-1": 944, "symmetry": "A′ (⊥ b)", "relative_intensity": 100, "raman_active": true, "kinetic_energy": "O 62%, P 37%", "motion": "stretches P–O antisymmetrically"}, {"frequency_cm-1": 948, "symmetry": "A″ (∥ b)", "relative_intensity": 1, "raman_active": true, "kinetic_energy": "O 66%, P 34%", "motion": "stretches P–O antisymmetrically"}, {"frequency_cm-1": 967, "symmetry": "A′ (⊥ b)", "relative_intensity": 87, "raman_active": true, "kinetic_energy": "O 64%, P 35%", "motion": "stretches P–O antisymmetrically"}, {"frequency_cm-1": 976, "symmetry": "A′ (⊥ b)", "relative_intensity": 46, "raman_active": true, "kinetic_energy": "O 71%, P 29%", "motion": "stretches P–O antisymmetrically"}, {"frequency_cm-1": 979, "symmetry": "A″ (∥ b)", "relative_intensity": 11, "raman_active": true, "kinetic_energy": "O 66%, P 34%", "motion": "stretches P–O antisymmetrically"}, {"frequency_cm-1": 996, "symmetry": "A″ (∥ b)", "relative_intensity": 37, "raman_active": true, "kinetic_energy": "O 76%, P 24%", "motion": "stretches P–O"}, {"frequency_cm-1": 1004, "symmetry": "A″ (∥ b)", "relative_intensity": 5, "raman_active": true, "kinetic_energy": "O 83%, P 16%", "motion": "stretches P–O"}, {"frequency_cm-1": 1007, "symmetry": "A′ (⊥ b)", "relative_intensity": 1, "raman_active": true, "kinetic_energy": "O 74%, P 26%", "motion": "stretches P–O antisymmetrically"}, {"frequency_cm-1": 1018, "symmetry": "A′ (⊥ b)", "relative_intensity": 22, "raman_active": true, "kinetic_energy": "O 83%, P 16%", "motion": "stretches P–O"}, {"frequency_cm-1": 1022, "symmetry": "A″ (∥ b)", "relative_intensity": 35, "raman_active": true, "kinetic_energy": "O 77%, P 22%", "motion": "stretches P–O"}, {"frequency_cm-1": 1056, "symmetry": "A′ (⊥ b)", "relative_intensity": 22, "raman_active": true, "kinetic_energy": "O 87%", "motion": "stretches P–O"}, {"frequency_cm-1": 1062, "symmetry": "A″ (∥ b)", "relative_intensity": 56, "raman_active": true, "kinetic_energy": "O 83%, P 16%", "motion": "stretches P–O"}, {"frequency_cm-1": 1067, "symmetry": "A′ (⊥ b)", "relative_intensity": 19, "raman_active": true, "kinetic_energy": "O 94%", "motion": "stretches P–O"}, {"frequency_cm-1": 1070, "symmetry": "A″ (∥ b)", "relative_intensity": 4, "raman_active": true, "kinetic_energy": "O 79%, P 20%", "motion": "stretches P–O"}, {"frequency_cm-1": 1076, "symmetry": "A′ (⊥ b)", "relative_intensity": 18, "raman_active": true, "kinetic_energy": "O 70%, P 29%", "motion": "stretches P–O antisymmetrically"}, {"frequency_cm-1": 1093, "symmetry": "A″ (∥ b)", "relative_intensity": 12, "raman_active": true, "kinetic_energy": "O 73%, P 26%", "motion": "stretches P–O"}, {"frequency_cm-1": 1095, "symmetry": "A′ (⊥ b)", "relative_intensity": 10, "raman_active": true, "kinetic_energy": "O 63%, P 37%", "motion": "stretches P–O antisymmetrically"}, {"frequency_cm-1": 1119, "symmetry": "A′ (⊥ b)", "relative_intensity": 44, "raman_active": true, "kinetic_energy": "O 62%, P 38%", "motion": "stretches P–O antisymmetrically"}, {"frequency_cm-1": 1130, "symmetry": "A″ (∥ b)", "relative_intensity": 2, "raman_active": true, "kinetic_energy": "O 62%, P 38%", "motion": "stretches P–O antisymmetrically"}, {"frequency_cm-1": 1161, "symmetry": "A″ (∥ b)", "relative_intensity": 0, "raman_active": true, "kinetic_energy": "O 68%, P 32%", "motion": "stretches P–O antisymmetrically"}, {"frequency_cm-1": 1185, "symmetry": "A″ (∥ b)", "relative_intensity": 0, "raman_active": true, "kinetic_energy": "O 63%, P 37%", "motion": "stretches P–O antisymmetrically"}, {"frequency_cm-1": 1194, "symmetry": "A′ (⊥ b)", "relative_intensity": 40, "raman_active": true, "kinetic_energy": "O 66%, P 34%", "motion": "stretches P–O antisymmetrically"}]}, "structure": {"cell": {"a": 14.867, "b": 8.398, "c": 9.18, "beta": 124.82}, "sites": [["Sr", "4a", 0, 0.2334, 0], ["Mn", "4a", 0.1446, 0.2468, 0.4444], ["Ti", "4a", 0.3552, 0.252, 0.0457], ["P", "4a", 0.1045, 0.1011, 0.7425], ["P", "4a", 0.2488, 0.4642, 0.2337], ["P", "4a", 0.3941, 0.1044, 0.7477], ["O", "4a", 0.0102, 0.1908, 0.7318], ["O", "4a", 0.0926, 0.1016, 0.5683], ["O", "4a", 0.099, 0.0743, 0.2819], ["O", "4a", 0.1685, 0.4302, 0.576], ["O", "4a", 0.18, 0.3467, 0.2548], ["O", "4a", 0.2099, 0.1791, 0.8981], ["O", "4a", 0.2953, 0.1836, 0.5873], ["O", "4a", 0.3267, 0.4392, 0.9067], ["O", "4a", 0.3279, 0.376, 0.2028], ["O", "4a", 0.391, 0.0781, 0.2242], ["O", "4a", 0.4012, 0.1311, 0.921], ["O", "4a", 0.4947, 0.172, 0.7621]], "relaxed_in": "r²SCAN+U (U = 1.7 eV on Mn and 1.4 eV on Ti)", "starting_structure": "a guess, made by putting other elements into a known structure and scaling its cell"}, "ground_state": {"method": "r²SCAN+U", "program": "dft", "energy_above_hull_meV_per_atom": 21, "magnetic_order": "ferromagnetic"}, "notes_on_the_results": {"notes": ["The second strongest line, at 927 cm⁻¹, is 96% as strong as the strongest, so a small error could make them change places.", "The Born charges, as means over directions and each element's atoms, are 2.63 for Sr, 3.66 for Mn, 5.88 for Ti, 4.34 for P and −2.10 for O. A line's dipole needn't follow from the mean Born charges, since their principal values run from 3.16 to 5.17 for P and from −4.74 to −0.97 for O.", "The polar mode at 10 cm⁻¹ is so soft that a small error in the forces would move it far.", "The lowest vibration at Γ, at 10 cm⁻¹, is too near zero to tell whether the crystal would distort.", "The stiffness against its softest strain is too small, or too uncertain, to tell whether the structure is mechanically stable.", "The remaining notes are on the crystal's structure and ground state.", "The crystal's relaxation began in space group R3c with 36 atoms in the primitive cell, and didn't keep that symmetry.", "The gap depends on the magnetic order: on the k-points of the final runs in r²SCAN+U, an order with opposed spins at +3.5 meV per Mn has a gap about 0.4 eV wider than the given order's."]}, "run_times": {"this_property": ["r²SCAN+U finite-difference Γ-point phonons with their ground state, 2 runs (36 atoms, spin-polarised): 75 min (48 k-points) and 4.4 h (192 k-points) on 16 vCPUs (Intel Xeon).", "r²SCAN+U single point with Berry-phase polarisation, 109 runs (36 atoms, 5×5×5 k-mesh, spin-polarised): 52 s to 5.6 min each on 16 vCPUs, summing to 4.8 h.", "HSE06 single point (36 atoms, 24 k-points, spin-polarised): 33 min on 16 vCPUs (Intel Xeon).", "HSE06 DFPT permittivity and Born charges with their ground state (36 atoms, 24 k-points, further k-points of its own for the field's response, spin-polarised): 31 min on 32 vCPUs (Intel Xeon).", "Together these used 193 vCPU-hours."]}}